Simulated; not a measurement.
{"series": "Loss of OH from Ge(OH)ₙCl₄₋ₙ as a radical, in the gas", "what_changes": "the number of OH ligands, n", "about": "These values are gathered from the members' own records, and the series may have further members that aren't given here. A pair of members is compared in the methods that have both. The methods disagree on it if two put it in opposite orders, each by more than any stated margin, and it's otherwise too close to tell if one is within that margin. Signs are counted likewise. A percentage is null where the mean size is within the margin. Agreement between methods doesn't show that they're right.", "quantities": [{"quantity": "the reaction's enthalpy at 298 K, in kJ/mol", "methods_and_checks": ["Single points, in Gaussian bases, on PBE0-D3(BJ) structures, with shared vibrational and spin–orbit terms. CCSD(T) is in a triple-zeta basis, with MP2's correction to quadruple zeta. A member may never have been made. The check that follows covers only the members that are marked as within it. On 36 measured main-group bond enthalpies (nearly all to H, halogens or alkyls, and none of them to Ga or In), ωB97M-V is off by a mean of 10 kJ/mol (3.1%), and passes the marks that were set beforehand."], "members": [{"member": "GeCl3(OH)", "ωB97M-V": 402.5, "PBE0-D3(BJ)": 389.9, "r²SCAN-D4": 388.0, "ωB97M(2)": 416.6, "CCSD(T)": 415.7}, {"member": "GeCl2(OH)2", "ωB97M-V": 411.4, "PBE0-D3(BJ)": 400.3, "r²SCAN-D4": 397.5, "ωB97M(2)": 424.3, "CCSD(T)": 425.6}, {"member": "GeCl(OH)3", "ωB97M-V": 420.2, "PBE0-D3(BJ)": 408.5, "r²SCAN-D4": 404.0, "ωB97M(2)": 432.1, "CCSD(T)": 435.2}, {"member": "Ge(OH)4", "ωB97M-V": 434.2, "PBE0-D3(BJ)": 422.8, "r²SCAN-D4": 417.8, "ωB97M(2)": 445.3, "CCSD(T)": 450.0}], "agreement": {"margin": 4.0, "all methods": {"on_each_member's_sign": {"agree": 4, "disagree": 0}, "on_each_pair's_order": {"agree": 6, "disagree": 0}}, "PBE0-D3(BJ) against ωB97M-V": {"on_each_member's_sign": {"agree": 4, "disagree": 0}, "on_each_pair's_order": {"agree": 6, "disagree": 0}, "mean_difference": -11.7, "mean_absolute_difference_as_percent_of_the_mean_size": 2.8, "mean_absolute_difference_in_changes_between_members_as_percent_of_their_mean_size": 4.6}, "r²SCAN-D4 against ωB97M-V": {"on_each_member's_sign": {"agree": 4, "disagree": 0}, "on_each_pair's_order": {"agree": 6, "disagree": 0}, "mean_difference": -15.2, "mean_absolute_difference_as_percent_of_the_mean_size": 3.7, "mean_absolute_difference_in_changes_between_members_as_percent_of_their_mean_size": 8.9}, "ωB97M(2) against ωB97M-V": {"on_each_member's_sign": {"agree": 4, "disagree": 0}, "on_each_pair's_order": {"agree": 6, "disagree": 0}, "mean_difference": 12.5, "mean_absolute_difference_as_percent_of_the_mean_size": 3.0, "mean_absolute_difference_in_changes_between_members_as_percent_of_their_mean_size": 9.6}, "CCSD(T) against ωB97M-V": {"on_each_member's_sign": {"agree": 4, "disagree": 0}, "on_each_pair's_order": {"agree": 6, "disagree": 0}, "mean_difference": 14.6, "mean_absolute_difference_as_percent_of_the_mean_size": 3.5, "mean_absolute_difference_in_changes_between_members_as_percent_of_their_mean_size": 8.3}}}, {"quantity": "the length of the bond that breaks, in Å", "methods_and_checks": ["Relaxed in PBE0-D3(BJ), in the DFT code. On 33 measured gas-phase bond lengths, PBE0-D3(BJ) is off by a mean of 0.009 Å (0.5%), and passes the marks that were set beforehand."], "members": [{"member": "GeCl3(OH)", "PBE0-D3(BJ)": 1.742}, {"member": "GeCl2(OH)2", "PBE0-D3(BJ)": 1.737}, {"member": "GeCl(OH)3", "PBE0-D3(BJ)": 1.742}, {"member": "Ge(OH)4", "PBE0-D3(BJ)": 1.75}]}]}